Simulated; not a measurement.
{"formula": "SnF4", "space_group": "I4/mmm", "property": "the formation energy and the cohesive energy", "method": {"name": "the RPA on formation and cohesion, starting from the crystal as relaxed in r²SCAN+rVV10", "program": "VASP 6.6.1", "as_run": ["VASP calculated the energy by the RPA, with exact exchange, on r²SCAN's orbitals, for the structure that r²SCAN+rVV10 relaxed, and moved no atom."], "by_quantity": ["formation energy: RPA; from white Sn", "cohesive energy: RPA"], "in_general": "Exact exchange plus correlation in the random-phase approximation (RPA), on r²SCAN's orbitals, for the relaxed crystal, its elements and most free atoms, without vibrations. It takes metals and magnets. In our tests it missed 41 measured formation enthalpies by 0.05 eV per atom on average, and r²SCAN by 0.07. Twelve light insulators' cohesive energies were 0.1 to 0.4 eV per atom below the measurements in Goldzak et al. (2022). VASP gives the exchange and correlation energies. In a second check, our DFT code repeats them for the crystal and most elements, but no free atom. Our own scripts combine and extrapolate runs with several cutoffs, k-meshes, boxes and frozen cores.", "caveats": ["In our tests the RPA bound most nonmagnetic oxides and fluorides too weakly, usually by under 0.1 eV per atom, and at worst by about 0.2.", "The error is judged from the changes with the k-mesh and from tests against a second program. The cohesive energy's error also has an allowance for the free atoms, which is largest, and partly a guess, for an open d shell. Both errors leave out the RPA's own error.", "The RPA's orbitals, r²SCAN's and not PBEsol's, were chosen here partly because they matched measured energies and volumes slightly better, in tests that may have included this crystal."]}, "notes": ["VASP calculated the energy by the RPA, with exact exchange, on r²SCAN's orbitals, for the structure that r²SCAN+rVV10 relaxed, and moved no atom.", "The error is judged from the changes with the k-mesh and from tests against a second program. The cohesive energy's error also has an allowance for the free atoms, which is largest, and partly a guess, for an open d shell. Both errors leave out the RPA's own error. Between two forms of one formula the elements cancel, which usually leaves an error of 0.01 to 0.025 eV per atom. The calculations went as far as 64 k-points for SnF₄."], "structure": {"cell": {"a": 4.062, "c": 7.67}, "sites": [["Sn", "2a", 0, 0, 0], ["F", "4c", 0, 0.5, 0], ["F", "4e", 0, 0, 0.2462]], "relaxed_in": "r²SCAN+rVV10", "starting_structure": "a measured one from the Crystallography Open Database"}, "values": {"formation_energy_by_the_RPA_in_eV_per_atom": "-2.54 (from white Sn)", "cohesive_energy_by_the_RPA_in_eV_per_atom": 3.77}, "notes_on_the_results": {"notes": ["Formation energy by the RPA: −2.54 ± 0.03 eV per atom, from white Sn (space group I4_1/amd) and F₂ molecules, whose energies were found beforehand. Solid Sn is as r²SCAN+rVV10 relaxed it.", "r²SCAN+rVV10 itself gives a formation energy of −2.674 eV per atom, from grey Sn (space group Fd-3m). In our tests the RPA bound most nonmagnetic oxides and fluorides too weakly, usually by under 0.1 eV per atom, and at worst by about 0.2.", "Cohesive energy by the RPA: 3.77 ± 0.05 eV per atom, from free atoms, without zero-point motion. For comparison, it gives 3.28 for white Sn and 0.72 for F₂ molecules, in eV per atom.", "r²SCAN+rVV10 itself gives a cohesive energy of 4.08 eV per atom. On the same structure as the RPA, exact exchange alone gives 2.4 eV per atom. All of these leave out spin–orbit coupling, which lowers a free atom of Sn, whose shell is open. That alone would make a measured cohesive energy lower, by up to about 0.06 eV per atom."], "on_the_method": {"uncertainty_of_the_calculation": {"formation energy": "0.03 eV per atom", "cohesive energy": "0.05 eV per atom"}}}, "run_times": {"this_calculation": ["Choice of k-meshes: 1 s on 4 vCPUs (AMD EPYC).", "VASP, r²SCAN ground state, 4 runs (5 atoms): from 15 s (4×4×4 k-mesh) to 61 s (864 k-points) on 16 vCPUs, summing to 2.0 min.", "VASP, RPA@r²SCAN total energy with its ground state (5 atoms, 16 k-points, 540 eV cutoff, all bands, 360 eV response cutoff): 10 min on 16 vCPUs (AMD EPYC).", "VASP, EXX@r²SCAN energy with its ground state, 2 runs (5 atoms, 3×3×3 k-mesh): 21 to 33 s each on 16 vCPUs (Intel Xeon).", "VASP, RPA@r²SCAN total energy at reduced cutoffs with its ground state, 3 runs (5 atoms, 400 eV cutoff, bands to 220 eV, 150 eV response cutoff): from 51 s (3×3×3 k-mesh) to 4.9 min (4×4×4 k-mesh) on 16 vCPUs, summing to 6.7 min.", "Together these used 5.3 vCPU-hours."]}}